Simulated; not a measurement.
{"formula": "InI", "space_group": "Cmcm", "property": "the band gap in LAK, TASK, mTASK or HLE17, semilocal stand-ins for a hybrid", "method": {"name": "a meta-GGA made for gaps, starting from the crystal as relaxed in r²SCAN+rVV10", "program": "VASP 6.6.1", "settings": {"functional": "HLE17"}, "run_in": "HLE17", "in_general": "Each meta-GGA is self-consistent on the ground state's structure and magnetic order, without spin–orbit coupling. In our tests against measured gaps, mean errors for s–p semiconductors and wide-gap insulators were: TASK +0.1 and −0.5 eV, mTASK +0.4 and +0.5, LAK −0.2 and −2.4, HLE17 −0.3 and −1.7, and r²SCAN −0.6 and −2.5. All were low for oxides with empty d shells, and TASK averaged −0.7 in oxides and fluorides. VASP gives the levels, and our own scripts find the band edges. Any check in GPAW calls Libxc through a wrapper of our own for LAK and HLE17, and makes some of its PAW files afresh.", "caveats": ["HLE17's authors scaled its exchange and correlation empirically, partly to match semiconductors' measured band gaps, and this crystal may have been among those used."]}, "structure": {"cell": {"a": 4.831, "b": 12.653, "c": 4.711}, "sites": [["In", "4c", 0, 0.0995, 0.25], ["I", "4c", 0, 0.353, 0.25]], "relaxed_in": "r²SCAN+rVV10", "starting_structure": "a measured one from the Crystallography Open Database"}, "values": {"band_gap_in_HLE17_in_eV": 1.78, "excess_of_the_least_direct_gap_over_the_band_gap_in_HLE17_in_eV": 0.13}, "notes_on_the_results": {"notes": ["Band gap in HLE17, by VASP, on the structure that r²SCAN+rVV10 gave: 1.78 eV, indirect, from a point near k = (0.57, 0, 0) to a point near k = (0, 1, 0.33). The least direct gap is 1.92 eV, at a point near k = (0, 1, 0.33). Here k is in the reciprocal axes of the conventional cell.", "Band gap in r²SCAN+rVV10 itself, by our DFT code in the ground state: 1.23 eV, indirect, from a point near k = (0.42, 1, 0) to a point near k = (0, 1, 0.32)."]}, "run_times": {"this_calculation": ["VASP, HLE17 ground state and band-edge search (4 atoms, 75 k-points): 1.9 min on 16 vCPUs (AMD EPYC)."]}}